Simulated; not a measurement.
{"formula": "Co2ZnGa", "space_group": "P4/mmm", "property": "magnetic ordering temperature, exchange couplings and magnons", "method": {"name": "r²SCAN linear response, with a classical Monte Carlo", "program": "The DFT code and UppASD 6.0.2"}, "notes": ["The spins are turned slightly, with all the electrons free to relax, and the energy is mapped on E = −Σ J e·e over pairs of unit vectors, so a positive J favours parallel spins.", "The response is on a k-mesh of 1,000 points, with 92 empty bands and a smearing of 0.1 eV.", "The model leaves out anisotropy, which can hold a collinear order against a small gain.", "The Curie–Weiss temperature is much rougher than an ordering temperature, and can have the wrong sign where couplings compete.", "A coupling's neighbours are the number of such pairs that an atom of its first site has, on average.", "The remaining notes are on the crystal's structure and ground state.", "r²SCAN puts the magnetic metals Cr, Fe and Co too low in energy beside many of their compounds, so one that has been made can seem unstable, most of all where that element is among its competing phases.", "r²SCAN can give a metal moments that are too large, or that the real one lacks, and can choose the wrong order."], "caution": "Some of these results are doubtful; see the notes after them.", "values": {"neel_temperature_K": null, "mean_field_temperature_K": null, "curie_weiss_temperature_K": -804, "model_keeps_the_order": false, "magnon_bandwidth_meV": null, "mean_spins_with_what_they_induce_μB": {"Co": 0.96}, "chief_couplings": [{"pair": "Co–Co", "distance_Å": 2.76, "neighbours": 1, "spins": "opposed", "J_meV": -13.0}, {"pair": "Co–Co", "distance_Å": 2.87, "neighbours": 1, "spins": "opposed", "J_meV": -40.3}, {"pair": "Co–Co", "distance_Å": 2.9, "neighbours": 2, "spins": "opposed", "J_meV": -26.6}, {"pair": "Co–Co", "distance_Å": 2.9, "neighbours": 2, "spins": "parallel", "J_meV": 13.4}, {"pair": "Co–Co", "distance_Å": 4.0, "neighbours": 2, "spins": "opposed", "J_meV": -6.4}, {"pair": "Co–Co", "distance_Å": 4.0, "neighbours": 2, "spins": "parallel", "J_meV": -4.3}, {"pair": "Co–Co", "distance_Å": 4.07, "neighbours": 2, "spins": "parallel", "J_meV": -8.4}, {"pair": "Co–Co", "distance_Å": 4.07, "neighbours": 2, "spins": "opposed", "J_meV": -3.8}, {"pair": "Co–Co", "distance_Å": 4.1, "neighbours": 4, "spins": "opposed", "J_meV": -5.8}, {"pair": "Co–Co", "distance_Å": 5.62, "neighbours": 2, "spins": "parallel", "J_meV": -14.2}, {"pair": "Co–Co", "distance_Å": 5.79, "neighbours": 2, "spins": "parallel", "J_meV": -14.8}, {"pair": "Co–Co", "distance_Å": 5.79, "neighbours": 2, "spins": "parallel", "J_meV": 1.4}]}, "structure": {"cell": {"a": 2.896, "c": 5.623}, "sites": [["Co", "2g", 0, 0, 0.2548], ["Zn", "1c", 0.5, 0.5, 0], ["Ga", "1d", 0.5, 0.5, 0.5]], "relaxed_in": "r²SCAN", "starting_structure": "a calculated one from the Open Quantum Materials Database"}, "ground_state": {"method": "r²SCAN", "program": "dft", "energy_above_hull_meV_per_atom": 62, "magnetic_order": "antiferromagnetic"}, "notes_on_the_results": {"notes": ["With all its spins parallel, the crystal lies 30 meV per spin above this order in r²SCAN, which is far less than in the model. So its spins don't follow the model, and none of these values can be relied on.", "In this calculation it is a metal.", "All of one atom's couplings add up to: Co +125 meV. In such a sum each counts as positive where it favours this order. The model fades them out between 7 and 14 Å, and each sum is of the faded ones, though the chief couplings are given whole. Pairs that the crystal's symmetry relates have different couplings in this order, which no Heisenberg model on a rigid lattice would give. One cause may be that the order strains the cell, so that the pairs' lengths differ from those listed by up to 0.17 Å. The couplings are therefore averaged, and then add up to: Co +36.4 meV. In the model, parallel spins lie 122 meV per spin above this order, with the structure held.", "Cooled in UppASD, the model ends in a spiral or canted state, 28 meV per spin below this order. That gain is 60.3% of the cooled state's energy. In that state the Co–Co pairs at 5.62 Å that are parallel in this order have a mean cosine of −1.00, and the Co–Co pairs at 5.79 Å that are parallel in this order have a mean cosine of −1.00. That is for the averaged couplings. With those that were calculated, a small turn lowers this order's energy.", "In a classical Monte Carlo (UppASD) the cooled state orders at 201 K, against 355 K in mean field. Since that state isn't the collinear order that was calculated, neither of its temperatures is given as a value. Couplings from small turns may not hold so far from the calculated order, so they suggest only that turning some spins would lower it. In one direction the order has next to no stiffness, so the Monte Carlo's figure depends much on the shape of the sample that was simulated, and isn't given as a value.", "The remaining notes are on the crystal's structure and ground state.", "Another structure of this formula, one from the Materials Project in space group I4/mmm, lies 13 meV per atom below the crystal.", "In its magnetic order, a distortion strains the crystal by up to 3.0%, which is averaged out in the structure that is given."]}, "run_times": {"this_property": ["r²SCAN single point (8 atoms, 160 k-points, spin-polarised, light settings): 5 s on 4 vCPUs (AMD EPYC).", "r²SCAN single point with exchange couplings (8 atoms, 1,000 k-points, spin-polarised): 33 min on 16 vCPUs (AMD EPYC).", "UppASD, classical Heisenberg Monte Carlo temperature scan with the model's ground state (4 spins and 952 couplings per cell, supercells of some thousands of spins): 54 s on 16 vCPUs (AMD EPYC).", "Together these used 9.0 vCPU-hours."]}}